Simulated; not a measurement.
{"formula": "Ca2ZrRh4As3", "space_group": "P-4m2", "property": "orbital make-up of the electronic states", "method": {"name": "r²SCAN, with Löwdin's projections of the states", "program": "our DFT code", "known_error": "In our tests on 61 crystals, our DFT code and VASP agreed within 0.05 eV on a centre and 1 point on a share nine times in ten, but another choice of orbitals often changes a share by 10 to 60% of itself, and typically moves a centre by 0.1 eV, or by 0.3 for an early metal's d and 0.7 for a metal's p."}, "notes": ["Our DFT code projects the states on free atoms' orbitals, made orthogonal by Löwdin's method, and our own script averages over energy, so counts and shares are approximate.", "A shell's centre is the mean energy of the middle 80% of its filled states, over all its element's atoms, and its marks are the means around their 10% and 90% points. Its count includes its share of the bonds, so a formally empty shell has one too.", "Energies are from the Fermi level, and states are counted down to −12 eV, or −17 for Zr 4d, As 4s and As 4p. A shell may have gaps between its marks, so its centre is a mean and needn't be a level. Weight in a distant band can pull a mark far out, and the centre too.", "Densities of states are of both spins, and are converged to about 5%, except beside narrow peaks and in dips. Those at the Fermi level are averaged over about 0.1 eV, so beside a steep edge they take in its tail.", "The rest of the states lies in shells that aren't named, such as most elements' outer s, or in no orbital, as between the atoms. Most metals' empty p shells aren't projected on, so their neighbours' counts and shares take in part of that weight.", "The empty d shell of Ca is projected on for the shares, and not for the counts.", "The d shell of Ca is wide enough to take in part of the neighbours' states, so its weight at the Fermi level can be too high."], "structure": {"cell": {"a": 4.079, "c": 11.018}, "sites": [["Ca", "2g", 0, 0.5, 0.269], ["Zr", "1a", 0, 0, 0], ["Rh", "1c", 0.5, 0.5, 0.5], ["Rh", "1d", 0, 0, 0.5], ["Rh", "2g", 0, 0.5, 0.8513], ["As", "1b", 0.5, 0.5, 0], ["As", "2g", 0, 0.5, 0.631]], "relaxed_in": "r²SCAN", "starting_structure": "a calculated one from the Alexandria database"}, "values": {"filled_shells": {"Zr 4d": {"electrons_per_atom": 3.0, "centre_eV": -2.92, "lower_mark_eV": -6.2, "upper_mark_eV": -0.4}, "Rh 4d": {"electrons_per_atom": 8.4, "centre_eV": -2.86, "lower_mark_eV": -5.0, "upper_mark_eV": -1.2}, "As 4s": {"electrons_per_atom": 1.6, "centre_eV": -12.1, "lower_mark_eV": -12.5, "upper_mark_eV": -7.9}, "As 4p": {"electrons_per_atom": 3.8, "centre_eV": -4.33, "lower_mark_eV": -5.9, "upper_mark_eV": -1.0}}, "states_at_the_fermi_level_per_eV_per_atom": 0.42, "mean_states_per_eV_per_atom_in_ranges_from_the_fermi_level": {"−1.5 to 0 eV": 0.51, "−0.3 to 0 eV": 0.47, "0 to 0.3 eV": 0.47, "0 to 1.5 eV": 0.5}, "shares_at_the_fermi_level_percent": {"Rh 4d": 34, "As 4p": 20, "Zr 4d": 18, "Ca 3d": 12, "As 4s": 2, "the rest": 14}, "states_at_the_fermi_level_per_eV_per_atom_of_its_element": {"Ca 3d": 0.26, "Zr 4d": 0.76, "Rh 4d": 0.36, "As 4s": 0.028, "As 4p": 0.28}}, "ground_state": {"method": "r²SCAN", "program": "our DFT code", "energy_above_hull_meV_per_atom": 67, "magnetic_order": "none"}, "notes_on_the_results": {"notes": ["Within 1.5 eV of the Fermi level the density of states, per eV and atom and averaged over about 0.1 eV, is highest (0.81) at −0.60 eV. It stays above half of that from −0.83 to +0.88 eV. Within 1.5 eV of the Fermi level it is lowest (0.36) at +1.05 eV."]}, "run_times": {"this_property": ["Our DFT code, r²SCAN single point with density of states, 2 runs (10 atoms, 324 k-points, 1,536-point k-mesh for the density of states): 34 to 38 s each on 16 vCPUs (AMD EPYC).", "Of these, the runs added for the analysis of the shells (methods run: r²SCAN) used 9.1 vCPU-minutes.", "Of these, the runs added for the analysis of the Fermi level (methods run: r²SCAN) used 10 vCPU-minutes.", "A calculation may also rest on runs that weren't added for it."]}}